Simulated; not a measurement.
{"material": "amorphous SiO₂/largely crystalline HfO₂ with an oxide layer of 75% Li and 25% Mo", "family": "dipole layers between amorphous silica and largely crystalline hafnia", "design": {"dopant": "Mo", "codopant": "Li", "share": 75}, "added_cations_1e14_per_cm2": {"Li": 5.44, "Mo": 1.81}, "method": "Learned potentials made this structure. NEP89 quenched the two films, and PET-MAD relaxed them, and then, with every mass set to 25 u, melted the middle of the stack at 5000 K, held it at 3200 K for 4.5 ps, cooled it to 1400 K in 9 ps and then to 100 K, and relaxed it. r²SCAN at 500 eV (PAW, Γ point, dipole correction) then relaxed it for up to 12 steps, towards 0.12 eV/Å. Atoms tagged 0 stayed where the potentials put them, and those tagged 2 moved as one body. The undoped stacks' and crystalline oxides' values were calculated beforehand in the DFT code, with the same PAW files. A threshold shift is the vacuum step of a blank, which is the same stack with a layer of HfO₂, less this stack's.", "check_against_measurements": "This method missed its check: for six elements, differences between mean shifts were 0.32 V off, where 0.25 was allowed and predicting no change gives 0.44. That supports a large change's direction, and not its size. The other quantities are unchecked. No measured shift was compared for Li. No measured shift was compared for Mo.", "limits": "There is no silicon channel, gate metal or fixed charge, and the layer was put at the interface by hand. The potentials have no explicit long-range electrostatics. PET-MAD's energies favour large dipoles more than r²SCAN's do, so it probably exaggerates differences between layers. The slab's free faces can set its gap. The melt's height is fixed by an assumed volume for each oxide, which the added thickness mostly repeats.", "note": "This is one small glass. Its step scatters from glass to glass by 0.6 to 1.2 V, depending on the layer, so only the mean of many is a prediction. A state's shares are as the DFT code divides it among the atoms, and another division would give other shares.", "zero_of_the_shifts": "The blank only adds HfO₂ to HfO₂, which should shift nothing, yet its vacuum step lies 0.26 ± 0.05 V from that of the stack with no layer, for an unknown cause. So the zero of these shifts is unsure by about that much, and those from the blank were mostly more negative than the measured ones.", "threshold_shift_of_all_cells_V": {"mean": -0.818, "standard_error": 0.082, "cells": 128, "mean_from_the_stack_with_no_layer": -0.553}, "r2SCAN": {"vacuum_step_hafnia_less_silica_eV": 0.456, "slab_gap_eV": 1.472, "highest_filled_state_shares": {"O": 0.94, "Si": 0.0, "Hf": 0.05, "Li": 0.0, "Mo": 0.0}, "lowest_empty_state_shares": {"O": 0.39, "Si": 0.02, "Hf": 0.01, "Li": 0.0, "Mo": 0.58}, "threshold_shift_V": -1.839, "largest_force_left_eV_per_angstrom": 0.106, "dopants": {"Li": {"effective_coordination_number": 3.13, "oxygen_bond_angstrom": 1.975, "share_of_its_oxygens_on_Si": 0.18, "share_of_its_oxygens_on_Hf": 0.82}, "Mo": {"effective_coordination_number": 4.09, "oxygen_bond_angstrom": 1.785, "share_of_its_oxygens_on_Si": 0.56, "share_of_its_oxygens_on_Hf": 0.22}}, "Si_O_Si_bridges": 43, "oxygens_on_one_Si": 10, "O_O_bonds": 0}, "structure_from_the_learned_potentials": {"cell_angstrom": [10.5, 10.5, 28.0], "elements": "O O O O O O O O Si O Si O O O Si O Si O O Si O Si O O Si Si Si O O O Si O O O Si O Si O O O Si O O O O O O O O Si Si Si Si O Si O O O O Si O O Si O Si O Si O O O Si Si Hf O O Hf Hf O O O O Hf O O O O O Hf O Hf O O O O Hf O O Hf O Hf O Hf O O O O O O Hf O O O O Hf Hf Hf O Hf O O Hf O O O Hf O Hf O O O Hf Hf O O Hf O Hf O O O Hf O Hf O Li Li O Li Mo O Mo O Li O Li O O O O Li O", "tags": "00101010110110110010100000011110010101010110100010100010111100111010101121212222121221211112112121121212221122221211212211212212212211211112121111111111111111111", "positions_angstrom": [[5.346, 7.885, 5.34], [6.791, 5.822, 5.741], [8.173, 9.866, 9.971], [0.037, 2.566, 6.556], [7.924, 3.665, 12.207], [3.437, 4.273, 7.975], [6.563, 4.781, 14.301], [1.665, 0.792, 5.588], [3.782, 8.229, 13.362], [7.898, 1.953, 10.085], [1.586, 2.216, 6.35], [7.318, 4.504, 9.808], [2.14, 10.398, 10.087], [2.336, 8.826, 7.086], [8.461, 0.749, 9.182], [1.773, 3.886, 9.653], [7.77, 0.373, 6.188], [4.191, 5.452, 5.716], [1.758, 2.912, 14.121], [1.474, 7.513, 7.563], [5.804, 2.656, 11.369], [8.383, 5.905, 6.01], [7.542, 0.557, 7.784], [5.347, 9.317, 7.536], [9.937, 8.491, 5.8], [5.214, 8.133, 8.651], [2.143, 9.734, 5.725], [0.951, 5.741, 11.402], [6.268, 8.604, 11.997], [3.94, 8.535, 9.537], [0.68, 0.427, 10.587], [5.153, 6.782, 7.735], [8.458, 3.424, 7.875], [2.332, 0.396, 13.902], [2.932, 2.97, 8.79], [2.282, 10.364, 16.807], [5.375, 6.476, 6.138], [8.591, 7.655, 11.193], [8.534, 5.994, 7.635], [4.583, 0.186, 11.026], [9.028, 3.075, 6.377], [3.433, 2.213, 12.276], [9.917, 4.99, 9.526], [8.937, 9.77, 5.889], [8.969, 5.602, 13.477], [9.098, 7.178, 5.263], [3.725, 9.862, 5.284], [1.899, 6.135, 6.783], [10.142, 0.908, 9.378], [8.52, 4.809, 8.745], [6.955, 7.403, 11.155], [2.922, 4.879, 6.544], [5.168, 9.394, 5.908], [10.449, 7.977, 7.254], [8.941, 9.241, 11.246], [0.84, 8.941, 5.021], [6.399, 7.637, 9.665], [0.953, 1.459, 11.832], [3.082, 8.657, 11.945], [2.069, 1.746, 13.056], [6.382, 10.398, 5.475], [2.355, 1.893, 7.736], [3.436, 9.574, 10.657], [4.018, 2.268, 9.662], [7.224, 3.201, 10.818], [8.192, 1.866, 5.68], [4.464, 1.806, 11.13], [2.261, 3.598, 5.752], [1.439, 6.764, 9.074], [8.988, 4.465, 5.525], [0.98, 5.334, 9.801], [7.5, 5.014, 13.017], [3.725, 2.456, 22.554], [0.007, 9.578, 11.211], [2.436, 4.209, 22.924], [3.645, 10.135, 15.442], [1.06, 4.208, 21.454], [10.438, 9.458, 21.158], [7.717, 5.951, 20.964], [7.712, 9.453, 20.963], [3.722, 3.174, 17.781], [3.722, 9.456, 22.555], [6.84, 0.582, 14.523], [5.191, 5.957, 21.156], [4.876, 7.706, 22.975], [6.5, 4.162, 19.294], [2.464, 9.456, 20.972], [5.0, 1.542, 17.864], [1.235, 5.679, 14.164], [0.364, 5.983, 18.701], [2.651, 8.445, 14.508], [7.682, 7.705, 22.916], [5.372, 10.355, 16.769], [6.432, 1.107, 19.214], [1.059, 7.709, 21.456], [1.315, 7.62, 19.373], [2.431, 0.706, 22.926], [2.208, 9.416, 18.811], [4.724, 7.989, 15.897], [3.728, 5.956, 22.552], [9.038, 1.271, 17.955], [6.311, 4.207, 21.449], [0.268, 9.26, 17.784], [10.122, 7.709, 22.979], [4.878, 4.206, 22.977], [2.434, 7.709, 22.927], [1.142, 4.162, 19.358], [6.462, 7.565, 19.348], [8.97, 9.456, 22.547], [2.468, 5.96, 20.971], [10.44, 2.458, 21.158], [5.186, 9.458, 21.159], [4.152, 1.783, 15.593], [8.972, 2.457, 22.548], [0.271, 0.555, 17.085], [7.721, 0.434, 16.538], [4.874, 0.707, 22.979], [2.208, 2.466, 18.917], [7.68, 0.709, 22.912], [10.121, 0.707, 22.976], [5.263, 6.146, 15.252], [7.641, 9.206, 17.45], [7.683, 4.209, 22.925], [3.551, 0.812, 18.97], [6.304, 0.708, 21.447], [7.714, 2.465, 20.964], [5.686, 8.373, 17.634], [10.443, 5.959, 21.163], [10.125, 4.205, 22.978], [8.97, 4.339, 18.317], [1.057, 0.708, 21.454], [8.972, 5.955, 22.55], [9.468, 0.22, 15.627], [0.892, 5.638, 16.912], [6.306, 7.708, 21.446], [3.898, 8.553, 18.418], [2.814, 3.247, 15.825], [1.048, 0.797, 19.226], [4.839, 9.523, 13.734], [2.466, 2.454, 20.972], [7.463, 5.894, 18.721], [5.188, 2.458, 21.158], [7.848, 2.68, 18.838], [9.127, 6.999, 18.524], [8.542, 8.925, 19.262], [10.355, 3.986, 16.946], [7.29, 8.293, 14.631], [2.105, 6.467, 15.722], [0.145, 6.223, 12.998], [6.825, 2.311, 16.933], [6.805, 9.533, 13.588], [6.404, 6.362, 17.022], [9.35, 8.25, 17.092], [0.075, 7.907, 13.267], [6.071, 2.607, 15.067], [8.364, 9.927, 12.616], [6.779, 6.014, 11.947], [3.724, 5.012, 15.609], [4.545, 6.84, 13.458], [1.217, 9.382, 13.667], [1.235, 2.519, 16.994]]}, "structure_after_r2SCAN": {"cell_angstrom": [10.5, 10.5, 28.0], "elements": "O O O O O O O O Si O Si O O O Si O Si O O Si O Si O O Si Si Si O O O Si O O O Si O Si O O O Si O O O O O O O O Si Si Si Si O Si O O O O Si O O Si O Si O Si O O O Si Si Hf O O Hf Hf O O O O Hf O O O O O Hf O Hf O O O O Hf O O Hf O Hf O Hf O O O O O O Hf O O O O Hf Hf Hf O Hf O O Hf O O O Hf O Hf O O O Hf Hf O O Hf O Hf O O O Hf O Hf O Li Li O Li Mo O Mo O Li O Li O O O O Li O", "tags": "00101010110110110010100000011110010101010110100010100010111100111010101121212222121221211112112121121212221122221211212211212212212211211112121111111111111111111", "positions_angstrom": [[5.346, 7.885, 5.34], [6.791, 5.822, 5.741], [8.091, 9.938, 10.023], [0.037, 2.566, 6.556], [7.815, 3.707, 12.229], [3.437, 4.273, 7.975], [6.374, 4.863, 14.271], [1.665, 0.792, 5.588], [3.564, 8.215, 13.353], [7.977, 2.012, 10.092], [1.586, 2.216, 6.35], [7.302, 4.506, 9.792], [2.021, 10.31, 10.032], [2.336, 8.826, 7.086], [8.436, 0.768, 9.185], [1.77, 3.898, 9.638], [7.77, 0.373, 6.188], [4.191, 5.452, 5.716], [1.543, 2.987, 13.999], [1.474, 7.513, 7.563], [5.806, 2.564, 11.322], [8.383, 5.905, 6.01], [7.542, 0.557, 7.784], [5.347, 9.317, 7.536], [9.937, 8.491, 5.8], [5.214, 8.133, 8.651], [2.143, 9.734, 5.725], [0.906, 5.707, 11.434], [6.086, 8.622, 12.022], [3.917, 8.534, 9.51], [0.617, 0.467, 10.534], [5.153, 6.782, 7.735], [8.458, 3.424, 7.875], [2.101, 0.45, 13.732], [2.932, 2.97, 8.79], [1.816, 10.415, 16.701], [5.375, 6.476, 6.138], [8.48, 7.783, 11.288], [8.534, 5.994, 7.635], [4.45, 0.174, 11.041], [9.028, 3.075, 6.377], [3.408, 2.271, 12.291], [9.914, 4.988, 9.518], [8.937, 9.77, 5.889], [8.838, 5.633, 13.478], [9.098, 7.178, 5.263], [3.725, 9.862, 5.284], [1.899, 6.135, 6.783], [10.111, 0.851, 9.276], [8.52, 4.809, 8.745], [6.861, 7.474, 11.2], [2.922, 4.879, 6.544], [5.168, 9.394, 5.908], [10.449, 7.977, 7.254], [8.799, 9.375, 11.364], [0.84, 8.941, 5.021], [6.392, 7.677, 9.667], [0.952, 1.628, 11.622], [2.926, 8.626, 11.888], [1.956, 1.849, 12.95], [6.382, 10.398, 5.475], [2.355, 1.893, 7.736], [3.34, 9.542, 10.63], [3.992, 2.255, 9.666], [7.204, 3.209, 10.82], [8.192, 1.866, 5.68], [4.413, 1.795, 11.144], [2.261, 3.598, 5.752], [1.427, 6.766, 9.078], [8.988, 4.465, 5.525], [0.971, 5.337, 9.829], [7.358, 5.057, 13.026], [3.149, 2.435, 22.556], [-0.134, 9.772, 11.363], [1.86, 4.188, 22.926], [3.2, 10.171, 15.393], [0.483, 4.187, 21.457], [9.861, 9.438, 21.16], [7.141, 5.93, 20.966], [7.136, 9.432, 20.965], [3.186, 3.166, 17.824], [3.146, 9.435, 22.557], [6.417, 0.703, 14.511], [4.614, 5.936, 21.159], [4.3, 7.685, 22.978], [5.951, 4.141, 19.295], [1.887, 9.436, 20.974], [4.453, 1.522, 17.861], [1.062, 5.732, 14.255], [-0.105, 5.973, 18.726], [2.351, 8.491, 14.393], [7.105, 7.684, 22.918], [4.888, 10.336, 16.738], [5.872, 1.075, 19.209], [0.483, 7.688, 21.458], [0.802, 7.619, 19.376], [1.855, 0.686, 22.928], [1.705, 9.398, 18.787], [4.338, 7.899, 15.835], [3.151, 5.935, 22.554], [8.519, 1.262, 17.964], [5.734, 4.187, 21.452], [-0.117, 9.206, 17.656], [9.546, 7.688, 22.982], [4.302, 4.186, 22.979], [1.857, 7.688, 22.93], [0.566, 4.109, 19.358], [5.96, 7.56, 19.332], [8.394, 9.435, 22.549], [1.891, 5.939, 20.973], [9.864, 2.438, 21.16], [4.61, 9.438, 21.162], [3.687, 1.827, 15.621], [8.396, 2.436, 22.55], [-0.231, 0.539, 17.067], [7.212, 0.426, 16.586], [4.297, 0.687, 22.981], [1.658, 2.44, 18.923], [7.104, 0.688, 22.914], [9.544, 0.686, 22.978], [4.944, 6.09, 15.232], [7.132, 9.19, 17.487], [7.107, 4.189, 22.927], [3.005, 0.777, 18.954], [5.727, 0.687, 21.449], [7.138, 2.444, 20.966], [5.194, 8.334, 17.595], [9.866, 5.938, 21.165], [9.548, 4.185, 22.98], [8.433, 4.3, 18.361], [0.481, 0.687, 21.456], [8.396, 5.934, 22.552], [8.934, 0.219, 15.646], [0.515, 5.544, 16.97], [5.73, 7.687, 21.448], [3.359, 8.512, 18.293], [2.356, 3.293, 15.861], [0.503, 0.766, 19.195], [4.58, 9.516, 13.74], [1.889, 2.433, 20.974], [6.973, 5.85, 18.748], [4.611, 2.438, 21.161], [7.296, 2.657, 18.86], [8.642, 6.961, 18.528], [7.72, 8.767, 19.294], [9.902, 3.909, 17.084], [7.011, 8.463, 14.708], [1.822, 6.451, 15.936], [0.032, 6.207, 13.009], [6.29, 2.304, 16.968], [6.526, 9.646, 13.606], [5.995, 6.329, 17.012], [8.845, 8.265, 17.16], [-0.057, 7.891, 13.174], [5.574, 2.527, 15.122], [8.127, 10.053, 12.676], [6.688, 6.047, 11.915], [3.409, 4.972, 15.639], [4.286, 6.803, 13.416], [1.077, 9.411, 13.277], [0.741, 2.491, 16.952]]}, "run_times": ["melt and quench of 2 cells with the learned potential PET-MAD, 64 runs (161 atoms): 2,026 to 5,312 s each on 4 vCPUs (AMD EPYC, Intel Xeon).", "r²SCAN relaxation, 128 runs (161 atoms): 101 to 1,311 s each on 16 vCPUs (AMD EPYC, Intel Xeon).", "HSE06 single point, 4 runs (161 atoms): 416 to 1,036 s each on 16 vCPUs (AMD EPYC, Intel Xeon)."]}